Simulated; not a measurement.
{"formula": "Gd2In", "space_group": "P6_3/mmc", "property": "orbital make-up of the electronic states", "method": {"name": "r²SCAN, with Löwdin's projections of the states", "program": "our DFT code", "known_error": "In our tests on 61 crystals, our DFT code and VASP agreed within 0.05 eV on a centre and 1 point on a share nine times in ten, but another choice of orbitals often changes a share by 10 to 60% of itself, and typically moves a centre by 0.1 eV, or by 0.3 for an early metal's d and 0.7 for a metal's p."}, "notes": ["Our DFT code projects the states on free atoms' orbitals, made orthogonal by Löwdin's method, and our own script averages over energy, so counts and shares are approximate.", "A shell's centre is the mean energy of the middle 80% of its filled states, over all its element's atoms, and its marks are the means around their 10% and 90% points. Its count includes its share of the bonds, so a formally empty shell has one too.", "r²SCAN puts Gd's filled 4f states about 3 eV too high, and its empty ones too low.", "Energies are from the Fermi level, and states are counted down to −12 eV, or −17 for Gd 5d, In 5s and In 5p. A shell may have gaps between its marks, so its centre is a mean and needn't be a level. Weight in a distant band can pull a mark far out, and the centre too.", "Densities of states are of both spins, and are converged to about 5%, except beside narrow peaks and in dips. Those at the Fermi level are averaged over about 0.1 eV, so beside a steep edge they take in its tail.", "The rest of the states lies in shells that aren't named, such as most elements' outer s, or in no orbital, as between the atoms. Most metals' empty p shells aren't projected on, so their neighbours' counts and shares take in part of that weight.", "The d shell of Gd is wide enough to take in part of the neighbours' states, so its weight in the filled states and at the Fermi level can be too high.", "These states are calculated without spin–orbit coupling, which would split Gd 4f and In 5p.", "The remaining notes are on the crystal's structure and ground state.", "r²SCAN can choose the wrong magnetic order in a metal."], "caution": "The crystal's structure or ground state is in some doubt; see the notes after the results.", "values": {"filled_shells": {"Gd 5d": {"electrons_per_atom": 2.1, "centre_eV": -1.23, "lower_mark_eV": -4.3, "upper_mark_eV": -0.2}, "Gd 4f": {"electrons_per_atom": 7.0, "centre_eV": -5.42, "lower_mark_eV": -5.5, "upper_mark_eV": -5.3}, "In 5s": {"electrons_per_atom": 1.2, "centre_eV": -5.33, "lower_mark_eV": -6.0, "upper_mark_eV": -3.9}, "In 5p": {"electrons_per_atom": 2.4, "centre_eV": -1.23, "lower_mark_eV": -2.8, "upper_mark_eV": -0.3}}, "states_at_the_fermi_level_per_eV_per_atom": 0.85, "mean_states_per_eV_per_atom_in_ranges_from_the_fermi_level": {"−1.5 to 0 eV": 1.04, "−0.3 to 0 eV": 1.19, "0 to 0.3 eV": 0.67, "0 to 1.5 eV": 0.86}, "shares_at_the_fermi_level_percent": {"Gd 5d": 73, "In 5p": 20, "Gd 4f": 2, "In 5s": 1, "the rest": 4}, "states_at_the_fermi_level_per_eV_per_atom_of_its_element": {"Gd 5d": 0.93, "Gd 4f": 0.03, "In 5s": 0.017, "In 5p": 0.51}}, "structure": {"cell": {"a": 5.438, "c": 6.762}, "sites": [["Gd", "2a", 0, 0, 0], ["Gd", "2c", "1/3", "2/3", 0.25], ["In", "2d", "1/3", "2/3", 0.75]], "relaxed_in": "r²SCAN", "starting_structure": "a measured one from the Crystallography Open Database"}, "ground_state": {"method": "r²SCAN", "program": "our DFT code", "energy_above_hull_meV_per_atom": 0, "magnetic_order": "ferromagnetic", "kind_of_order_is_decided_in_this_method": false}, "notes_on_the_results": {"notes": ["Within 1.5 eV of the Fermi level the density of states, per eV and atom and averaged over about 0.1 eV, is highest (3.38) at the upper end of that range. Within 1.5 eV of the Fermi level it is lowest (0.19) at +0.65 eV.", "The remaining notes are on the crystal's structure and ground state.", "The magnetic order is undecided, since the lowest states are too close to rank with confidence."]}, "run_times": {"this_property": ["Our DFT code, r²SCAN single point with density of states (6 atoms, 384 k-points, 1,960-point k-mesh for the density of states, spin-polarised): 34 s on 16 vCPUs (AMD EPYC)."]}}